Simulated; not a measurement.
{"formula": "Ge2TeSe", "space_group": "R3m", "property": "Seebeck coefficient against doping and temperature", "of": {"carriers": "holes"}, "method": {"name": "Boltzmann equation at a constant relaxation time, on HSE06's bands with spin–orbit coupling, as our own script fitted them to its levels and r²SCAN's", "program": "The DFT code and BoltzTraP2 26.3.1", "known_error": "In our tests on 16 doped crystals with gaps under 1 eV in r²SCAN, it missed 66 measured coefficients by 20 μV/K in the median, and nine in ten by under 70."}, "notes": ["BoltzTraP2 interpolated the bands from 435 k-points that symmetry leaves distinct, and misses further points near the edges by about 1 meV.", "Each mass is that of one parabolic band with as many holes and the same conductivity or Seebeck coefficient. Those are of the holes alone, and count the undoped crystal's own among them.", "The values without an axis are for grains of all orientations side by side.", "While one sign of carrier conducts, the coefficient depends on how the relaxation time changes with energy, and not on its length. The second set of values has scattering in proportion to the density of states, which in doped crystals missed measurements by more, nearly always falling short, and sometimes had the wrong sign.", "Doping only moves the Fermi level in the static crystal's bands, which is crude at 10²¹ per cm³. Phonon drag and polarons are left out, and whether the crystal can be so doped or so heated isn't calculated.", "The remaining notes are on the crystal's structure and ground state.", "With spin–orbit coupling a gap in r²SCAN+rVV10 is usually too narrow, so it needn't be nearer the real one than the gap without."], "caution": "Some of these results are doubtful; see the notes after them.", "structure": {"cell": {"a": 3.941, "c": 23.933}, "sites": [["Ge", "3a", 0, 0, 0], ["Ge", "3a", 0, 0, 0.17], ["Te", "3a", 0, 0, 0.5681], ["Se", "3a", 0, 0, 0.3864]], "relaxed_in": "r²SCAN+rVV10", "starting_structure": "a calculated one from the Alexandria database"}, "values": {"net_doping_per_cm3": [1e+18, 1e+19, 1e+20, 1e+21], "seebeck_coefficient_microvolt_per_K": {"300 K": [427, 234, 63, null], "600 K": [-30, 242, 122, 42], "900 K": [-88, 24, 162, 60]}, "seebeck_coefficient_with_scattering_by_density_of_states_microvolt_per_K": {"300 K": [412, 220, 47, null], "600 K": [89, 241, 84, 8], "900 K": [35, 108, 111, 16]}, "seebeck_coefficient_by_axis_microvolt_per_K": {"a": {"300 K": [427, 234, 62, null], "600 K": [15, 252, 121, 44], "900 K": [-57, 53, 163, 62]}, "c": {"300 K": [425, 236, 64, null], "600 K": [-155, 206, 125, 32], "900 K": [-172, -67, 159, 49]}}, "conductivity_over_relaxation_time_1e18_per_ohm_m_s": {"300 K": [0.091, 0.9, 8.1, null], "600 K": [0.46, 0.93, 7.7, 54], "900 K": [2.1, 2.1, 7.4, 52]}, "conductivity_over_relaxation_time_by_axis_1e18_per_ohm_m_s": {"a": {"300 K": [0.11, 1.1, 9.8, null], "600 K": [0.51, 1.1, 9.3, 65], "900 K": [2.3, 2.4, 8.9, 63]}, "c": {"300 K": [0.051, 0.51, 4.7, null], "600 K": [0.37, 0.56, 4.5, 32], "900 K": [1.7, 1.5, 4.4, 30]}}, "undoped_seebeck_coefficient_microvolt_per_K": {"300 K": -124, "600 K": -108, "900 K": -100}, "undoped_seebeck_coefficient_with_scattering_by_density_of_states_microvolt_per_K": {"300 K": -60, "600 K": 24, "900 K": 25}, "undoped_seebeck_coefficient_by_axis_microvolt_per_K": {"a": {"300 K": -45, "600 K": -63, "900 K": -70}, "c": {"300 K": -324, "600 K": -222, "900 K": -183}}, "undoped_conductivity_over_relaxation_time_1e18_per_ohm_m_s": {"300 K": 0.0099, "600 K": 0.47, "900 K": 2.1}, "undoped_conductivity_over_relaxation_time_by_axis_1e18_per_ohm_m_s": {"a": {"300 K": 0.011, "600 K": 0.51, "900 K": 2.3}, "c": {"300 K": 0.0084, "600 K": 0.39, "900 K": 1.7}}, "undoped_carriers_of_each_sign_per_cm3": {"300 K": 4.5e+16, "600 K": 2.3e+18, "900 K": 1.1e+19}, "fermi_level_below_the_valence_band_top_eV": {"300 K": [-0.07, -0.01, 0.12, null], "600 K": [-0.14, -0.06, 0.1, 0.49], "900 K": [-0.13, -0.1, 0.07, 0.48]}, "conductivity_mass_in_electron_masses": {"300 K": [0.31, 0.31, 0.35, null], "600 K": [0.34, 0.34, 0.37, 0.53], "900 K": [0.37, 0.37, 0.39, 0.55]}, "seebeck_mass_in_electron_masses": {"300 K": [0.62, 0.59, 0.46, null], "600 K": [0.53, 0.52, 0.5, 0.7], "900 K": [0.53, 0.53, 0.54, 0.68]}, "highest_power_factor_over_relaxation_time_1e10_W_per_m_K2_s": {"300 K": 5.5, "600 K": 13, "900 K": 24}, "doping_at_that_power_factor_per_cm3": {"300 K": 2e+19, "600 K": 5e+20, "900 K": 4e+20}, "seebeck_coefficient_at_that_power_factor_microvolt_per_K": {"300 K": 167, "600 K": 66, "900 K": 97}, "with_a_coefficient_of_at_least_100_microvolt_per_K": {"highest_power_factor_over_relaxation_time_1e10_W_per_m_K2_s": {"600 K": 12, "900 K": 24}, "doping_at_that_power_factor_per_cm3": {"600 K": 7e+19, "900 K": 4e+20}, "seebeck_coefficient_at_that_power_factor_microvolt_per_K": {"600 K": 150, "900 K": 100}}, "gap_of_these_bands_eV": 0.3}, "ground_state": {"method": "r²SCAN+rVV10", "program": "dft", "energy_above_hull_meV_per_atom": 85, "magnetic_order": "none"}, "notes_on_the_results": {"notes": ["The bands are r²SCAN's, corrected by a fit to HSE06's own levels at 58 k-points. Near the edges the fit misses a point that is left out of it by about 1 meV, on average.", "The bands have a gap of 0.30 eV, against a gap of 0.16 eV in r²SCAN with spin–orbit coupling.", "Within 0.3 eV of their top, the valence bands have maxima at a point near k = (0.04, 0.05, 0.02) (one valley, with one spin) and at a point near k = (0.01, 0.06, 0.11) (one valley, with one spin, 0.25 eV lower). Here k is in the reciprocal axes of the conventional cell. Valleys with a barrier of under 15 meV between them count as one. Where the coupling parts the spins, a valley that is named for a point may lie beside it.", "The undoped crystal's own electrons and holes change the coefficient by 10 μV/K or more up to 10¹⁹ per cm³ at 600 K and up to 10²⁰ at 900 K, and the second set's often at heavier doping and lower temperature too. Those values, of which some even have their sign reversed, hang on the gap, and on giving electrons and holes the same relaxation time.", "The undoped values hang on the gap, and the coefficient above all on the assumption that electrons and holes have the same relaxation time. At 600 and 900 K the two sets disagree even in its sign, so the bands alone don't settle it. At 300 K they hold only for a perfect crystal, since a real one's defects can outnumber so few carriers.", "A null Seebeck coefficient at one doping is where the Fermi level would lie over 0.5 eV beyond the gap, which wasn't calculated.", "The highest power factor is sought among the dopings of 10¹⁷ to 10²¹ per cm³ that give the coefficient the carriers' own sign, and leave the Fermi level within 0.5 eV of the gap. At 600 and 900 K its coefficient is under 100 μV/K in size, so the carriers' own conduction of heat would leave a poor thermoelectric.", "The remaining notes are on the crystal's structure and ground state.", "Another structure of this formula, one from the Materials Project in space group R-3m, whose strongest bonds, judged by their lengths, form a three-dimensional network, lies 11 meV per atom below the crystal.", "In r²SCAN+rVV10, a gap as narrow as this crystal's is often half the real one, or less."]}, "run_times": {"this_property": ["r²SCAN single point, 2 runs (4 atoms): 5 s (100 k-points) and 7 s (432 k-points) on 4 vCPUs (AMD EPYC).", "r²SCAN single point with band energies, 5 runs (4 atoms, 256 k-points): from 6 s (bands at 23 k-points) to 10 s (bands at 152 k-points) on 4 vCPUs (AMD EPYC), summing to 36 s.", "r²SCAN+SOC single point with band energies, 4 runs (4 atoms, 242 k-points): from 17 s (bands at 10 k-points) to 32 s (bands at 43 k-points) on 4 vCPUs (AMD EPYC), summing to 96 s.", "r²SCAN+SOC single point with band energies, 2 runs (4 atoms, 242 k-points): 20 s (bands at 214 k-points) and 22 s (bands at 161 k-points) on 16 vCPUs (AMD EPYC).", "Gaussian-process model of a hybrid's correction to the bands, 3 runs: 1 s each on 4 vCPUs (Intel Xeon), summing to 3 s.", "HSE06+SOC single point with band energies, 2 runs (4 atoms, 50 k-points, light settings): 71 s (bands at 20 k-points) and 94 s (bands at 28 k-points) on 16 vCPUs (AMD EPYC).", "BoltzTraP2, band interpolation and Boltzmann transport (4 atoms, 8 bands, 435 irreducible k-points): 28 s on 4 vCPUs (Intel Xeon).", "BoltzTraP2, band interpolation and search for valleys (4 atoms, 8 bands, 435 irreducible k-points): 26 s on 4 vCPUs (Intel Xeon).", "Together these used 69 vCPU-minutes."]}}